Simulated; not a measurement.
{"formula": "CaAgZn2Al2", "space_group": "P-3m1", "property": "orbital make-up of the electronic states", "method": {"name": "r²SCAN, with Löwdin's projections of the states", "program": "our DFT code", "known_error": "In our tests on 61 crystals, our DFT code and VASP agreed within 0.05 eV on a centre and 1 point on a share nine times in ten, but another choice of orbitals often changes a share by 10 to 60% of itself, and typically moves a centre by 0.1 eV, or by 0.3 for an early metal's d and 0.7 for a metal's p."}, "notes": ["Our DFT code projects the states on free atoms' orbitals, made orthogonal by Löwdin's method, and our own script averages over energy, so counts and shares are approximate.", "A shell's centre is the mean energy of the middle 80% of its filled states, over all its element's atoms, and its marks are the means around their 10% and 90% points. Its count includes its share of the bonds, so a formally empty shell has one too.", "In our tests against measurement (in arXiv:1505.05245 and arXiv:2007.11150), r²SCAN put the d states of Zn and Cd 1.6 to 3.2 eV too high.", "Energies are from the Fermi level, and states are counted down to −12 eV, or −17 for Zn 3d and Al 3p. A shell may have gaps between its marks, so its centre is a mean and needn't be a level. Weight in a distant band can pull a mark far out, and the centre too.", "Densities of states are of both spins, and are converged to about 5%, except beside narrow peaks and in dips. Those at the Fermi level are averaged over about 0.1 eV, so beside a steep edge they take in its tail.", "The rest of the states lies in shells that aren't named, such as most elements' outer s, or in no orbital, as between the atoms. Most metals' empty p shells aren't projected on, so their neighbours' counts and shares take in part of that weight.", "The empty d shell of Ca is projected on for the shares, and not for the counts.", "The d shell of Ca is wide enough to take in part of the neighbours' states, so its weight at the Fermi level can be too high."], "values": {"filled_shells": {"Ag 4d": {"electrons_per_atom": 9.8, "centre_eV": -5.67, "lower_mark_eV": -6.7, "upper_mark_eV": -4.4}, "Zn 3d": {"electrons_per_atom": 9.9, "centre_eV": -7.79, "lower_mark_eV": -8.1, "upper_mark_eV": -7.4}, "Al 3p": {"electrons_per_atom": 3.1, "centre_eV": -3.0, "lower_mark_eV": -7.3, "upper_mark_eV": -0.6}}, "states_at_the_fermi_level_per_eV_per_atom": 0.32, "mean_states_per_eV_per_atom_in_ranges_from_the_fermi_level": {"−1.5 to 0 eV": 0.35, "−0.3 to 0 eV": 0.33, "0 to 0.3 eV": 0.32, "0 to 1.5 eV": 0.34}, "shares_at_the_fermi_level_percent": {"Al 3p": 42, "Ca 3d": 27, "Ag 4d": 3, "Zn 3d": 1, "the rest": 28}, "states_at_the_fermi_level_per_eV_per_atom_of_its_element": {"Ca 3d": 0.51, "Ag 4d": 0.05, "Zn 3d": 0.01, "Al 3p": 0.4}}, "structure": {"cell": {"a": 4.339, "c": 7.027}, "sites": [["Ca", "1a", 0, 0, 0], ["Ag", "1b", 0, 0, 0.5], ["Zn", "2d", "1/3", "2/3", 0.277], ["Al", "2d", "1/3", "2/3", 0.6801]], "relaxed_in": "r²SCAN", "starting_structure": "a calculated one from the Alexandria database"}, "ground_state": {"method": "r²SCAN", "program": "our DFT code", "energy_above_hull_meV_per_atom": 118, "magnetic_order": "none"}, "notes_on_the_results": {"notes": ["Within 1.5 eV of the Fermi level the density of states, per eV and atom and averaged over about 0.1 eV, is highest (0.41) at +1.00 eV. Within 1.5 eV of the Fermi level it is lowest (0.30) at +0.70 eV."]}, "run_times": {"this_property": ["Our DFT code, r²SCAN single point with density of states, 2 runs (6 atoms, 500 k-points, 3,240-point k-mesh for the density of states): 5 to 6 s each on 16 vCPUs (AMD EPYC).", "Of these, the runs added for the analysis of the shells (methods run: r²SCAN) used 80 vCPU-seconds.", "Of these, the runs added for the analysis of the Fermi level (methods run: r²SCAN) used 96 vCPU-seconds.", "A calculation may also rest on runs that weren't added for it."]}}